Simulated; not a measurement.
{"series": "Ions by the loss of cod from M(cod), in the gas", "what_changes": "the central atom, M", "about": "These values are gathered from the members' own records, and the series may have further members that aren't given here. A pair of members is compared in the methods that have both. The methods disagree on it if two put it in opposite orders, each by more than any stated margin, and it's otherwise too close to tell if one is within that margin. Signs are counted likewise. A percentage is null where the mean size is within the margin. Agreement between methods doesn't show that they're right.", "quantities": [{"quantity": "the threshold at 0 K of dissociative ionisation, in eV", "methods_and_checks": ["A threshold is the least energy that an electron has to bring for the parts at rest, with no barrier or resonance calculated, and a negative one means that the step gives out energy. Single points in PySCF, in a triple-zeta basis with diffuse functions (quadruple zeta for CCSD(T)), on ωB97X-D3(BJ) structures, with a shared spin–orbit shift and, unless the value is vertical, zero-point energy. A member may never have been made. Each ion has the lowest form that any start reached. Other isomers weren't searched for, and may lie lower. The check that follows covers only the members that are marked as within it. On 16 measured thresholds of dissociative ionisation (of halomethanes, three hydrides and three carbonyls), ωB97M-V is off by a mean of 0.25 eV (2.1%), which passes the limit of 3% that was set beforehand, as do its trends."], "members": [{"member": "e⁻ + Mo(cod) → Mo⁺ + cod + 2 e⁻", "note": "ωB97M-V lies 0.48 eV outside the other functionals' range for this value, so the main value is unsure. In smaller compounds of transition metals where it did so, CCSD(T) usually lay towards the others.", "ωB97M-V": 8.48, "PBE0-D3(BJ)": 8.96, "r²SCAN-D4": 9.26, "B2GP-PLYP-D3(BJ)": 9.0}, {"member": "e⁻ + Fe(cod) → Fe⁺ + cod + 2 e⁻", "note": "The methods disagree on the spin of Fe⁺: the quartet is lower in ωB97M-V, by up to 0.13 eV. The relaxed Fe⁺ is taken as the sextet in every method. In ωB97M-V, Fe(cod) is a mixture of spins (⟨S²⟩ is 2.52, against 2.00 for a pure triplet), and no energy is corrected for that.", "ωB97M-V": 8.72, "PBE0-D3(BJ)": 8.74, "r²SCAN-D4": 9.64, "B2GP-PLYP-D3(BJ)": 8.23}, {"member": "e⁻ + Ru(cod) → Ru⁺ + cod + 2 e⁻", "note": "ωB97M-V lies 0.54 eV outside the other functionals' range for this value, so the main value is unsure. In smaller compounds of transition metals where it did so, CCSD(T) usually lay towards the others. One determinant may give only part of the spin–orbit lowering of the free Ru⁺, so thresholds that produce it may be too high.", "ωB97M-V": 9.77, "PBE0-D3(BJ)": 10.31, "r²SCAN-D4": 10.81, "B2GP-PLYP-D3(BJ)": 10.58}, {"member": "e⁻ + Rh(cod) → Rh⁺ + cod + 2 e⁻", "note": "ωB97M-V lies 0.49 eV outside the other functionals' range for this value, so the main value is unsure. In smaller compounds of transition metals where it did so, CCSD(T) usually lay towards the others. One determinant may give only part of the spin–orbit lowering of the free Rh⁺, so thresholds that produce it may be too high.", "ωB97M-V": 9.85, "PBE0-D3(BJ)": 10.35, "r²SCAN-D4": 10.85, "B2GP-PLYP-D3(BJ)": 10.52}, {"member": "e⁻ + Ir(cod) → Ir⁺ + cod + 2 e⁻", "note": "The methods disagree on the spin of Ir⁺: the triplet is lower in ωB97M-V, by up to 0.13 eV. The relaxed Ir⁺ is taken as the quintet in every method. ωB97M-V lies 0.31 eV outside the other functionals' range for this value, so the main value is unsure. In smaller compounds of transition metals where it did so, CCSD(T) usually lay towards the others. Its own record has more doubts.", "ωB97M-V": 11.85, "PBE0-D3(BJ)": 12.16, "r²SCAN-D4": 12.39, "B2GP-PLYP-D3(BJ)": 12.33}, {"member": "e⁻ + Pt(cod) → Pt⁺ + cod + 2 e⁻", "note": "ωB97M-V lies 0.61 eV outside the other functionals' range for this value, so the main value is unsure. In smaller compounds of transition metals where it did so, CCSD(T) usually lay towards the others. The spin–orbit shift, which is only rough for a transition metal's ions, is 0.35 eV for this value.", "ωB97M-V": 10.9, "PBE0-D3(BJ)": 11.51, "r²SCAN-D4": 11.99, "B2GP-PLYP-D3(BJ)": 11.66}], "agreement": {"margin": 0.05, "all methods": {"on_each_member's_sign": {"agree": 6, "disagree": 0}, "on_each_pair's_order": {"agree": 13, "disagree": 2}}, "PBE0-D3(BJ) against ωB97M-V": {"on_each_member's_sign": {"agree": 6, "disagree": 0}, "on_each_pair's_order": {"agree": 13, "disagree": 1, "too_close_to_tell": 1}, "mean_difference": 0.41, "mean_absolute_difference_as_percent_of_the_mean_size": 4.1, "mean_absolute_difference_in_changes_between_members_as_percent_of_their_mean_size": 15.6}, "r²SCAN-D4 against ωB97M-V": {"on_each_member's_sign": {"agree": 6, "disagree": 0}, "on_each_pair's_order": {"agree": 14, "disagree": 0, "too_close_to_tell": 1}, "mean_difference": 0.895, "mean_absolute_difference_as_percent_of_the_mean_size": 9.0, "mean_absolute_difference_in_changes_between_members_as_percent_of_their_mean_size": 15.4}, "B2GP-PLYP-D3(BJ) against ωB97M-V": {"on_each_member's_sign": {"agree": 6, "disagree": 0}, "on_each_pair's_order": {"agree": 13, "disagree": 2}, "mean_difference": 0.458, "mean_absolute_difference_as_percent_of_the_mean_size": 6.3, "mean_absolute_difference_in_changes_between_members_as_percent_of_their_mean_size": 31.9}}}, {"quantity": "the threshold at 0 K of dissociative attachment, with the electron on what remains, in eV", "methods_and_checks": ["A threshold is the least energy that an electron has to bring for the parts at rest, with no barrier or resonance calculated, and a negative one means that the step gives out energy. Single points in PySCF, in a triple-zeta basis with diffuse functions (quadruple zeta for CCSD(T)), on ωB97X-D3(BJ) structures, with a shared spin–orbit shift and, unless the value is vertical, zero-point energy. A member may never have been made. Each ion has the lowest form that any start reached. Other isomers weren't searched for, and may lie lower. Thresholds of attachment aren't checked against measurements."], "members": [{"member": "e⁻ + Mo(cod) → Mo⁻ + cod", "note": "ωB97M-V lies 0.47 eV outside the other functionals' range for this value, so the main value is unsure. In smaller compounds of transition metals where it did so, CCSD(T) usually lay towards the others.", "ωB97M-V": 0.94, "PBE0-D3(BJ)": 1.42, "r²SCAN-D4": 1.46, "B2GP-PLYP-D3(BJ)": 1.46}, {"member": "e⁻ + Fe(cod) → Fe⁻ + cod", "note": "In ωB97M-V, Fe(cod) is a mixture of spins (⟨S²⟩ is 2.52, against 2.00 for a pure triplet), and no energy is corrected for that.", "ωB97M-V": 0.54, "PBE0-D3(BJ)": 0.85, "r²SCAN-D4": 1.44, "B2GP-PLYP-D3(BJ)": 0.37}, {"member": "e⁻ + Ru(cod) → Ru⁻ + cod", "note": "One determinant may give only part of the spin–orbit lowering of the free Ru⁻, so thresholds that produce it may be too high.", "ωB97M-V": 1.95, "PBE0-D3(BJ)": 2.23, "r²SCAN-D4": 2.45, "B2GP-PLYP-D3(BJ)": 2.56}, {"member": "e⁻ + Rh(cod) → Rh⁻ + cod", "note": "One determinant may give only part of the spin–orbit lowering of the free Rh⁻, so thresholds that produce it may be too high.", "ωB97M-V": 1.74, "PBE0-D3(BJ)": 1.91, "r²SCAN-D4": 2.14, "B2GP-PLYP-D3(BJ)": 2.15}, {"member": "e⁻ + Ir(cod) → Ir⁻ + cod", "note": "ωB97M-V lies 0.30 eV outside the other functionals' range for this value, so the main value is unsure. In smaller compounds of transition metals where it did so, CCSD(T) usually lay towards the others.", "ωB97M-V": 1.59, "PBE0-D3(BJ)": 1.89, "r²SCAN-D4": 1.95, "B2GP-PLYP-D3(BJ)": 2.02}, {"member": "e⁻ + Pt(cod) → Pt⁻ + cod", "ωB97M-V": 0.49, "PBE0-D3(BJ)": 0.62, "r²SCAN-D4": 0.73, "B2GP-PLYP-D3(BJ)": 0.77}], "agreement": {"margin": 0.05, "all methods": {"on_each_member's_sign": {"agree": 6, "disagree": 0}, "on_each_pair's_order": {"agree": 12, "disagree": 1, "too_close_to_tell": 2}}, "PBE0-D3(BJ) against ωB97M-V": {"on_each_member's_sign": {"agree": 6, "disagree": 0}, "on_each_pair's_order": {"agree": 13, "disagree": 0, "too_close_to_tell": 2}, "mean_difference": 0.278, "mean_absolute_difference_as_percent_of_the_mean_size": 23.0, "mean_absolute_difference_in_changes_between_members_as_percent_of_their_mean_size": 19.0}, "r²SCAN-D4 against ωB97M-V": {"on_each_member's_sign": {"agree": 6, "disagree": 0}, "on_each_pair's_order": {"agree": 13, "disagree": 0, "too_close_to_tell": 2}, "mean_difference": 0.487, "mean_absolute_difference_as_percent_of_the_mean_size": 40.3, "mean_absolute_difference_in_changes_between_members_as_percent_of_their_mean_size": 33.6}, "B2GP-PLYP-D3(BJ) against ωB97M-V": {"on_each_member's_sign": {"agree": 6, "disagree": 0}, "on_each_pair's_order": {"agree": 14, "disagree": 0, "too_close_to_tell": 1}, "mean_difference": 0.347, "mean_absolute_difference_as_percent_of_the_mean_size": 33.4, "mean_absolute_difference_in_changes_between_members_as_percent_of_their_mean_size": 40.2}}}]}